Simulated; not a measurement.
{"formula": "MgCu4Al3", "space_group": "P4/mmm", "property": "optical response and colour of a metal", "method": {"name": "r²SCAN", "program": "dft", "known_error": "In our tests on 21 metals, its reflectance near 633 nm missed the measured one by 4 percentage points in the median, but by 19 to 28 in copper, TiN and AuAl₂, and in an earlier test by 38 in VN."}, "notes": ["The spectrum is that of independent particles, without local fields or spin–orbit coupling. The free electrons' damping isn't calculated, but taken as 0.1 eV. The transitions between bands are smeared by 0.1 eV, and their lifetimes, which would smooth peaks and dips, are left out.", "A reflectance is a flat surface's at normal incidence, and the colour is that of its mirror reflection in daylight. They and ε are means over polarisations. The film is free-standing and has that mean ε, and the sunlight is AM1.5G. The sphere is far smaller than the wavelength, and a value for a range is a mean over photon energy.", "r²SCAN puts the filled d bands of Cu too high, so any transitions from them begin too low, in a true metal by some tenths of an eV.", "The lowest plasmon is taken as the first energy at which ε₁ rises through zero with an ε₂ under 2, or under 5 if that zero is sharp. The strongest peak of energy loss can lie far higher. Over 8 eV ε₁ often grazes zero, so the plasmon can be many eV wide, and another zero could have counted. Its energy hasn't been tested against measurement."], "values": {"unscreened_plasma_energy_of_free_electrons_eV": 6.93, "polarisation_of_plasmon_and_onset": "none, as they are those of the mean ε", "lowest_plasmon_eV": 15.56, "interband_onset_eV": null, "reflectance_percent": {"450 nm": 74, "550 nm": 72, "633 nm": 69, "650 nm": 69}, "permittivity_at_633_nm": {"ε1": -12, "ε2": 39}, "interband_ε2": {"0.5 eV": 31, "0.75 eV": 18, "1 eV": 25, "1.25 eV": 36, "1.5 eV": 32, "2 eV": 37, "3 eV": 13, "5 eV": 5.3}, "plasmonic_quality_−ε1/ε2_at_633_nm": 0.3, "colour_CIELAB": {"L*": 88, "a*": -1, "b*": -2, "C*": 2}, "sunlight_absorbed_by_an_opaque_piece_percent": 29, "daylight_through_a_10_nm_film_percent": 11, "width_of_hyperbolic_range_eV": 0.0, "absorption_of_a_small_sphere_in_water_um2_per_um3": {"400 to 700 nm": 8.7, "700 to 1350 nm": 3.9}, "mean_interband_ε2_from_800_to_2500_nm": 27}, "structure": {"cell": {"a": 4.195, "c": 6.061}, "sites": [["Mg", "1a", 0, 0, 0], ["Cu", "4i", 0, 0.5, 0.2608], ["Al", "1b", 0, 0, 0.5], ["Al", "1c", 0.5, 0.5, 0], ["Al", "1d", 0.5, 0.5, 0.5]], "relaxed_in": "r²SCAN", "starting_structure": "a calculated one from the Alexandria database"}, "ground_state": {"method": "r²SCAN", "program": "dft", "energy_above_hull_meV_per_atom": 58, "magnetic_order": "none"}, "notes_on_the_results": {"notes": ["With the transitions between bands, the lowest plasmon lies at 15.56 eV, where the mean ε₁ rises through zero and ε₂, with the free electrons' part, is 0.51.", "Up to 8 eV, the mean ε₂ of the transitions between bands has a local peak of 41 at 1.8 eV. It is already over 1 at 0.3 eV, the lowest energy that is looked at, so no onset is given. A clear window, in which it stays under 1 just above the plasmon, is looked for only where the plasmon lies under 5 eV.", "The absorption of a small sphere of it in water has no strong, clear peak between 0.5 and 5 eV, but rises to 100 μm² per μm³ by 5 eV. The sphere's plasmon needs ε₁ near −3.5 and a small ε₂.", "From 1.49 eV to 1.72 eV, ε₁ is negative for one polarisation and positive for another. But to count as hyperbolic it has to be larger in size than ε₂ in both, and no such range is 0.05 eV wide. Within that stretch it comes nearest at 1.60 eV, where ε is 3.2 + 37i across c and −7.7 + 33i along c.", "The remaining notes are on the crystal's structure and ground state.", "The crystal's relaxation began in space group Pmma with 16 atoms in the primitive cell, and ended within 0.03 Å of the higher symmetry of space group P4/mmm."]}, "run_times": {"this_property": ["r²SCAN single point with independent-particle optics (8 atoms, 576 k-points, 84 bands, k·p interpolation between the k-points): 70 s on 4 vCPUs (Intel Xeon)."]}}